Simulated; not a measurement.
{"fragment": "SiH3SiH2", "formula": "Si2H5", "face": "Cu(111)", "about": "Part of a network of reactions for the thermal atomic layer deposition of Cu on itself. The slab was cut from the crystal at rev-vdW-DF2's lattice (a = 3.608 Å), and is 6.2 Å thick, with its lowest 50% of atoms held. In rev-vdW-DF2's tests of this slab with Cl, CO and an adatom, a finer k-mesh than the energies' moved an energy of adsorption by up to 0.02 eV (1.4%), a wider cell (where the site was the same) by 0.03 eV (2.2%), and more held layers by 0.04 eV (3.0%), where the percentages are of those energies' mean size.", "method": "Plane-wave PAW DFT. rev-vdW-DF2 made the structures and vibrations, from starts that learned potentials proposed, and r²SCAN+rVV10, optB88-vdW and RPBE are single points on those structures. optB88-vdW is close kin to rev-vdW-DF2, so their agreement shows little, and RPBE has no dispersion, so it binds large fragments too weakly. A star marks what is adsorbed. Each fragment is alone in its cell on a clean face, where a film that grows is crowded and rough. Energies are electronic, with no zero-point energy unless they say so. The slab is Cu64, with its lowest 32 atoms held, in a cell of 0.90 nm² by 25 Å, with a dipole correction. Its k-mesh is 2×2 shifted for structures and 4×4 shifted for energies, which are extrapolated from a Gaussian smearing of 0.2 eV. Each energy had a search for lower electronic states. rev-vdW-DF2's also tested for a magnet, and the other methods have spin only where it found one. Free molecules and solids were relaxed in rev-vdW-DF2 too, in cells and meshes of their own, and each method has one cutoff for them and the slab. Atoms count as bonded within 1.22 times the sum of their covalent radii plus 0.1 Å, and hollows of different stacking aren't told apart. Wavenumbers are with the slab held still, so by the reduced mass the stretch of a bond to one of its atoms is too low, by up to about half where that atom is much the lighter.", "search": "The learned potential PET-MAD relaxed 40 starts, which were made by docking it at random sites. It then tried 16 changes to the lowest. Another learned potential relaxed 96 more starts. DFT relaxed 5 of the proposed structures.", "known_errors": ["Against 9 binding energies of H, O and small molecules on Ru, Rh and Ir, derived from measurements, the mean absolute error was 0.33 eV (29% of the mean size) in rev-vdW-DF2, 0.49 (43%) in r²SCAN+rVV10, 0.33 (29%) in optB88-vdW and 0.29 (25%) in RPBE. In rev-vdW-DF2, all of them were too strong. RPBE's error is mostly that of NH₃ and two alkanes, which it binds too weakly or not at all. In rev-vdW-DF2, 7 differences between them of over 0.2 eV (0.61 on average) were 25% off, and 100% had the right sign. So rev-vdW-DF2 missed our pass mark (0.2 eV and 25%, with differences under 50% off and 85% right in sign). Trends between faces are barely tested. No measured case had a halogen, a precursor or a large ligand, or was on Mo or a compound.", "A random 75 early fragments were searched again, about three times as hard and from another seed. In rev-vdW-DF2 that found a state over 0.1 eV lower (3% of a mean formation energy) in 6 of them, by at most 0.8 eV. The larger ones among them had had about 50 to 65 starts on PET-MAD, where later ones have 112."], "first_starts_that_became_something_else_on_PET-MAD": {"SiH2SiH2* + H*": 7}, "formation_energy_eV": {"reaction": "2 SiH4(g) → SiH3SiH2* + 1.5 H2(g)", "rev-vdW-DF2": -0.81, "r²SCAN+rVV10": -1.31, "optB88-vdW": -0.59, "RPBE": 0.18, "range": "1.49 eV, 206% of their mean size (0.72 eV without RPBE)", "signs": "differ, but only by RPBE's"}, "in_rev-vdW-DF2": {"bonded": "Si to 3 Cu; H to 1 Cu (×2); Si to 2 Cu", "bonds_to_the_slab_Å": {"Si1–Cu(s)": [2.29, 2.32, 2.4], "H2–Cu(s)": [1.8], "Si4–Cu(s)": [2.39, 2.48], "H6–Cu(s)": [1.67]}, "own_bonds_Å": {"Si1–H2": 1.58, "Si1–H3": 1.5, "Si1–Si4": 2.66, "Si4–H5": 1.5, "Si4–H6": 1.62, "Si4–H7": 1.5}, "bader_charge_e": 0.07, "bader_charges_e": {"Si1": 1.26, "H2": -0.58, "H3": -0.6, "Si4": 1.77, "H5": -0.63, "H6": -0.53, "H7": -0.63}, "work_function_eV": {"clean": 5.02, "with_it": 4.71}, "d_band_centre_of_the_bonded_atoms_when_clean_eV": -2.44, "largest_move_of_a_slab_atom_Å": 0.12, "wavenumbers_cm-1": "74 146 154 177 259 280 286 370 415 426 531 579 757 879 990 1260 1390 1645 2095 2102 2115", "poses_and_their_eV_above_it_on_the_structures_mesh": [["Si to 3 Cu; H to 1 Cu (×2); Si to 2 Cu", 0.0], ["Si to 3 Cu (×2); H to 1 Cu (×2)", 0.01], ["Si to 3 Cu (×2); H to 1 Cu (×2)", 0.06], ["Si to 3 Cu; H to 1 Cu", 0.08], ["Si to 3 Cu", 0.09]], "structure_Å": "Si1 0.00 0.00 1.80; H2 1.27 0.94 1.86; H3 -0.16 -0.41 3.23; Si4 -1.77 1.96 2.16; H5 -0.79 2.71 3.02; H6 -2.70 3.23 1.74; H7 -2.74 1.26 3.06; Cu(s) 0.04 -1.41 0.00; Cu(s) -1.29 0.88 0.08; Cu(s) 1.41 0.88 0.07; Cu(s) -2.53 3.10 0.09"}, "run_times": ["a search for a fragment's poses with the learned potential PET-MAD (71 atoms): 162 s on 16 vCPUs (Intel Xeon).", "relaxations with a learned potential, and not DFT (71 atoms): 13 s on one shared H100.", "rev-vdW-DF2 relaxation of a slab, 6 runs (64 to 71 atoms): 33 to 132 s each on 16 vCPUs (AMD EPYC, Intel Xeon).", "rev-vdW-DF2 single point on a slab, with a search for lower electronic states, 4 runs (64 to 71 atoms): 22 to 790 s each on 16 vCPUs (AMD EPYC, Intel Xeon).", "r²SCAN+rVV10 single point on a slab, with a search for lower electronic states, 2 runs (64 to 71 atoms): 210 to 246 s each on 16 vCPUs (AMD EPYC).", "optB88-vdW single point on a slab, with a search for lower electronic states, 2 runs (64 to 71 atoms): 73 to 99 s each on 16 vCPUs (AMD EPYC, Intel Xeon).", "RPBE single point on a slab, with a search for lower electronic states, 2 runs (64 to 71 atoms): 50 to 89 s each on 16 vCPUs (AMD EPYC, Intel Xeon).", "rev-vdW-DF2 force constants of an adsorbate by finite differences in the DFT code, 2 runs (71 atoms): 453 to 461 s each on 16 vCPUs (Intel Xeon)."]}